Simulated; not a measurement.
{"formula": "C26H10F2N4Se2", "space_group": "P-1", "property": "band gap under pressure", "method": {"name": "r²SCAN+rVV10, from cells of slightly less and more volume with the shape and atoms relaxed, at 0 K", "program": "dft", "known_error": "In our tests of r²SCAN on nine mostly stiff crystals without moments, the gap's dE/d ln V was on average 1.0 eV from the measured one and its dE/dP 7 meV per GPa, though a soft crystal's error per GPa can be many times that."}, "notes": ["Its molecules, chains or layers are only weakly bound to one another, so the modulus, and any slope per GPa, is rough."], "caution": "Some of these results are doubtful; see the notes after them.", "values": {"gap_slope_with_pressure_meV_per_GPa": -11.3, "gap_slope_with_log_volume_eV": 0.15, "least_direct_gap_slope_with_log_volume_eV": -0.1, "hydrostatic_bulk_modulus_GPa": 13.4}, "structure": {"cell": {"a": 6.942, "b": 7.843, "c": 9.097, "alpha": 80.69, "beta": 89.21, "gamma": 87.6}, "sites": [["C", "2i", 0.0055, 0.4489, 0.3576], ["C", "2i", 0.0477, 0.6619, 0.5203], ["C", "2i", 0.0574, 0.6196, 0.3726], ["C", "2i", 0.1159, 0.737, 0.25], ["C", "2i", 0.1312, 0.6901, 0.1062], ["C", "2i", 0.1661, 0.9092, 0.2549], ["C", "2i", 0.2982, 0.0326, 0.7414], ["C", "2i", 0.3061, 0.0993, 0.8749], ["C", "2i", 0.3496, 0.1312, 0.608], ["C", "2i", 0.364, 0.2659, 0.8778], ["C", "2i", 0.4127, 0.2991, 0.6076], ["C", "2i", 0.4173, 0.3654, 0.744], ["C", "2i", 0.4736, 0.4207, 0.4846], ["H", "2i", 0.0065, 0.4076, 0.2494], ["H", "2i", 0.2486, 0.9033, 0.7442], ["H", "2i", 0.2651, 0.0203, 0.9783], ["H", "2i", 0.3405, 0.0816, 0.5037], ["H", "2i", 0.3647, 0.3166, 0.9817], ["N", "2i", 0.1479, 0.6564, 0.9871], ["N", "2i", 0.2089, 0.0516, 0.248], ["Se", "2i", 0.5, 0.4053, 0.281], ["F", "2i", 0.0966, 0.8207, 0.5357]], "relaxed_in": "r²SCAN+rVV10", "starting_structure": "a measured one from the Crystallography Open Database"}, "ground_state": {"method": "r²SCAN+rVV10", "program": "dft", "energy_above_hull_meV_per_atom": 394, "band_gap_eV": 0.41, "magnetic_order": "none"}, "notes_on_the_results": {"notes": ["With 2% less and more volume (steps of 0.02 in ln V), and the shape and atoms relaxed, the pressure changes by +0.29 and −0.24 GPa, which is a bulk modulus of 13.4 GPa. Each 1% of volume changes a by 0.39%, b by 0.33% and c by 0.26%, and the angles too.", "The r²SCAN+rVV10 gap changes by −3 meV when squeezed and by +3 meV when stretched, so dE/d ln V is 0.15 eV and dE/dP is −11.3 meV per GPa.", "The least direct gap changes by +2 meV when squeezed and by −2 meV when stretched, so its dE/d ln V is −0.10 eV and its dE/dP is 7.1 meV per GPa.", "A slope of under 1 eV in the volume is within the method's error, so even its sign is unsure.", "The remaining notes are on the crystal's structure and ground state.", "Its volume ends 7% smaller than in the measured structure from which it began. The calculation leaves out thermal and zero-point expansion.", "In r²SCAN+rVV10, a gap as narrow as this crystal's is often half the real one, or less."]}, "run_times": {"this_property": ["r²SCAN+rVV10 relaxation in a fixed cell, 11 runs (44 atoms, 90 k-points): from 30 s (1 step) to 4.8 min (9 steps) on 16 vCPUs, summing to 20 min.", "r²SCAN+rVV10 single point with band energies, 3 runs (44 atoms, 48 k-points, bands at 46 k-points): 23 to 38 s each on 16 vCPUs (Intel Xeon), summing to 90 s.", "Together these used 5.8 vCPU-hours."]}}